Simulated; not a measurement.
{"formula": "Zr5Sb", "space_group": "Cmmm", "property": "plasma frequency and Fermi velocity", "method": {"name": "r²SCAN", "program": "The DFT code and BoltzTraP2 26.3.1", "known_error": "In our tests on 28 metals, its plasma frequencies missed the measured ones by 13% in the median and were mostly too high, most of all in the magnets Fe and FeSn, at 1.7 and 2.6 times the measured."}, "notes": ["BoltzTraP2 interpolated the bands from 1717 irreducible k-points. The sums over the Fermi surface are at 300 K, without spin–orbit coupling. The plasma frequency is Drude's, unscreened. All electrons are taken to have one mean free path λ, which isn't calculated. Correlations that make electrons heavier are left out."], "structure": {"cell": {"a": 4.384, "b": 14.3, "c": 4.337}, "sites": [["Zr", "2a", 0, 0, 0], ["Zr", "4i", 0, 0.3318, 0], ["Zr", "4j", 0, 0.1674, 0.5], ["Sb", "2c", 0.5, 0, 0.5]], "relaxed_in": "r²SCAN", "starting_structure": "a calculated one from the Alexandria database"}, "values": {"plasma_frequency_eV": 2.95, "rms_fermi_velocity_1e5_m_per_s": 2.51, "resistivity_times_mean_free_path_1e-16_ohm_m2": 15.7, "lowest_plasma_frequency_eV": 2.7, "highest_plasma_frequency_eV": 3.21, "resistivity_times_mean_free_path_along_best_axis_1e-16_ohm_m2": 13.2, "resistivity_times_mean_free_path_along_worst_axis_1e-16_ohm_m2": 19.9}, "ground_state": {"method": "r²SCAN", "program": "dft", "energy_above_hull_meV_per_atom": 90, "magnetic_order": "none"}, "notes_on_the_results": {"notes": ["The plasma frequency is 3.21 eV along a, 2.92 along c and 2.70 along b, with a root mean square of 2.95. On their own k-mesh, these sums have 1.20 states per eV and atom at the Fermi level.", "The resistivity times λ is 13.2 × 10⁻¹⁶ Ω m² along a, 15.6 along c and 19.9 along b, with a harmonic mean of 15.7."]}, "run_times": {"this_property": ["r²SCAN single point with band energies (6 atoms, 336 k-points, bands at 110 k-points): 25 s on 4 vCPUs (Intel Xeon).", "r²SCAN single point with band energies, 6 runs (6 atoms, 336 k-points): from 9 s (bands at 264 k-points) to 26 s (bands at 1,717 k-points) on 16 vCPUs (Intel Xeon), summing to 86 s.", "BoltzTraP2, band interpolation and Boltzmann transport, 4 runs (6 atoms, 7 bands): from 3 s (110 irreducible k-points) to 16 s (1,717 irreducible k-points) on 4 vCPUs (AMD EPYC), summing to 28 s.", "Together these used 26 vCPU-minutes."]}}